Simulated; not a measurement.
{"formula": "In3AlO6", "space_group": "R-3", "property": "point defect", "of": {"defect": "interstitial Al"}, "method": {"name": "r²SCAN supercell at one k-point, searched from several starting structures in PBEsol, corrected for its size, and set against HSE06's band edges", "program": "VASP 6.6.1, with our DFT code for the band edges and the permittivity, and pydefect 0.10.1 for the correction"}, "notes": ["Charges from +3 to +1 were calculated, in a supercell of 80 atoms whose images lie 10.5 Å apart. There, at one mean-value k-point, away from Γ, VASP relaxed nine defect structures with PBEsol, and then, with r²SCAN, the best at each charge that the defect held. A relaxation stops, often at its first step in the second functional, once it is predicted to gain under 4 meV more in the first or 8 meV in the second, and that gain is counted. One that runs out of steps may have up to 50 meV left. The size correction (after Kumagai and Oba) uses a static permittivity of 10.0 to 11.1 by axis.", "The remaining notes are on the crystal's structure and ground state.", "The gap of an oxide of Zn, Cd, In or tetravalent Sn in r²SCAN is often half the real one."], "caution": "Some of these results are doubtful; see the notes after them.", "structure": {"cell": {"a": 8.851, "c": 10.459}, "sites": [["In", "18f", 0.0422, 0.267, 0.2066], ["Al", "3a", 0, 0, 0], ["Al", "3b", 0, 0, 0.5], ["O", "18f", 0.0246, 0.1979, 0.4031], ["O", "18f", 0.0265, 0.1829, 0.8877]], "relaxed_in": "r²SCAN", "starting_structure": "a calculated one from the Alexandria database"}, "values": {"host_band_gap_eV": 3.34, "stable_charges": [3, 2], "further_charges_may_be_stable": true, "transition_levels": [{"charges": "+3/+2", "above_valence_band_eV": null, "below_conduction_band_eV": null}], "formation_energy_with_fermi_level_at_valence_band_top_eV": {"+3": -4.92, "+2": null}, "formation_energy_with_fermi_level_in_mid_gap_eV": 0.09, "growth_for_these_energies": {"favours_the_defect": "most", "chemical_potentials_from_elements_at_0_K_eV": {"Al": -3.67}, "in_equilibrium_with": ["the phases into which the crystal would decompose, in its place", "solid Al₂O₃ from the Materials Project", "solid In₂O₃ from the Materials Project", "solid InO from Alexandria"]}, "opposite_growth": {"chemical_potentials_from_elements_at_0_K_eV": {"Al": -6.62}, "in_equilibrium_with": ["the phases into which the crystal would decompose, in its place", "O₂ gas at 1000 K and 1 bar", "solid Al₂O₃ from the Materials Project"], "adds_to_formation_energy_eV": 2.95}}, "ground_state": {"method": "r²SCAN", "program": "our DFT code", "energy_above_hull_meV_per_atom": 25, "magnetic_order": "none"}, "notes_on_the_results": {"notes": ["Aligned by the mean electrostatic potential, HSE06's valence-band top lies 0.76 eV below r²SCAN's, and its conduction-band bottom 0.20 eV above r²SCAN's, whose gap is 2.38 eV with the supercell's settings. Unless it is said below, a deep level stays put while those edges move, so its depth changes by that edge's shift.", "The level (+3/+2) isn't settled: at a charge of +2, no state was found that holds its electron, but with a calculated band mass of 0.25 free-electron masses that would be bound too tightly for a hydrogen-like model. It isn't known whether the defect can turn negative.", "At a charge of +3, it has 6 O at 1.89 to 1.98 Å.", "These energies put the crystal 25 meV per atom above its competing phases of other formulas, which is within the functional's error, so it is taken as level with them, which narrows the chemical potentials' range or fixes them. From its element at 0 K, whatever else that would form, it costs 3.67 eV less.", "These further numbers aren't settled. By r²SCAN's own states, at +3, +2 and +1, the metastable (+2/+1) lies 0.37 eV below the conduction-band bottom, and (+3/+2) lies 2.20 eV inside the conduction band. A carrier in a wide orbital is counted from its band edge there, and moves with it from r²SCAN to HSE06. The energy of so spread an electron depends on the cell. At its one k-point, the perfect crystal's lowest empty level lies 0.81 eV above the conduction-band bottom.", "Whether a charge more negative than +2 is stable isn't known, since that turns on an energy that this method can't give.", "These numbers aren't settled, and are only for information. With the Fermi level at the valence-band top, the formation energy came out at −1.83 eV or less at a charge of +2, 1.39 eV or less at +1 and 4.69 eV or less at 0. A bound isn't a run's energy, but that of the next charge with a weakly bound carrier added.", "O₂ is taken as no richer than at 1000 K and 1 bar, and all else is at 0 K. With the Fermi level less than 1.64 eV above the valence-band top its energy is below zero, so it would form until it had pushed the Fermi level back.", "The size correction reaches 2.0 eV, so the energy at a charge of +3 is less sure. Only its likeliest places were calculated, so a lower one may have been missed. Only the nearest neighbours are listed, so longer bonds may be left out. HSE06 often makes so wide a gap too narrow, by a few tenths of an eV or, in the widest, by over 2 eV, so levels may lie further from one edge or both than is given, and one just inside the true gap may be missed. The edges' error also passes into the formation energies of charged states, and of those with a shallow or localised carrier."], "on_the_method": {"known_error": "This sort of defect wasn't checked systematically, but donors' levels deeper than 0.1 eV were 0.4 eV from measured ones on average, and anion vacancies' 0.6 eV; formation energies were 0.5 eV off for Schottky and Frenkel pairs, nearly all in halides, and a like calculation of neutral oxygen vacancies was 0.8 eV off."}}, "run_times": {"this_property": ["Our DFT code, r²SCAN single point (20 atoms, 54 k-points): 8 s on 4 vCPUs (AMD EPYC).", "Our DFT code, HSE06 single point with band energies (20 atoms, 54 k-points, bands at 2 k-points): 81 s on 16 vCPUs (AMD EPYC).", "Our DFT code, r²SCAN single point with band energies (20 atoms, 81 k-points, bands at 4 k-points): 9 s on 4 vCPUs (AMD EPYC).", "Our DFT code, r²SCAN DFPT Γ-point phonons, permittivity and Born charges with their ground state (20 atoms, 81 k-points, further k-points of its own for the field's response): 68 s on 16 vCPUs (AMD EPYC).", "pydefect, finite-size charge corrections, 12 runs: 2 to 3 s each on 4 vCPUs, summing to 26 s.", "Its runs, timed or not, include those on the perfect crystal, and any on an element, but not those behind its hull of competing phases."]}}